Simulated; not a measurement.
{"formula": "Zr5AlSn3", "space_group": "P6_3/mcm", "property": "Mössbauer parameters", "of": {"nucleus": "119Sn"}, "method": {"name": "r²SCAN", "program": "dft", "known_error": "In our tests its isomer shifts missed 27 measured ones by 0.12 mm/s on average, and its splittings were typically a quarter off, and too large for tin(II)."}, "notes": ["The parameters are for atoms at rest. Velocities are for the γ ray of 23.87 keV. The splitting has the sign of eQVzz, for the excited level's tabulated quadrupole moment Q of −132 mb (Stone, IAEA, INDC(NDS)-0833, 2021).", "The isomer shift is against CaSnO₃ or SnO₂, from the density at the nucleus by a straight line that is fitted to the measured shifts of 27 sites. How well it ranks similar crystals hasn't been tested.", "Spin–orbit coupling is left out, which can move the gradients at and beside Sn. In our tests it moved some heavy elements' by next to nothing, and Bi's in Bi₂Se₃ by over half."], "structure": {"cell": {"a": 8.712, "c": 5.895}, "sites": [["Zr", "4d", "1/3", "2/3", 0], ["Zr", "6g", 0.2692, 0, 0.25], ["Al", "2b", 0, 0, 0], ["Sn", "6g", 0.6141, 0, 0.25]], "relaxed_in": "r²SCAN", "starting_structure": "a measured one from the Crystallography Open Database"}, "values": {"sites": {"Sn": {"isomer_shift_mm_per_s": 1.69, "quadrupole_splitting_mm_per_s": 0.79, "Vzz_1e21_V_per_m2": -9.17, "asymmetry": 0.52, "Vzz_axis": "at right angles to c"}}}, "ground_state": {"method": "r²SCAN", "program": "dft", "energy_above_hull_meV_per_atom": 0, "magnetic_order": "none"}, "notes_on_the_results": {"notes": ["By Löwdin's projections, Sn's valence shell holds 1.32 s and 3.07 p electrons, of which the p orbital along the axis of Vzz holds 1.10 electrons, and the two across it 0.98 each on average. These counts move charge from anions to cations, so they compare only between sites with like neighbours, and to about 0.03 electron. In our tests an imbalance of under 0.2 electron followed the gradient poorly. In a few test crystals an s electron was worth about +3.6 mm/s of shift, and a p electron −0.4."]}, "run_times": {"this_property": ["r²SCAN single point with electric field gradients, 2 runs (18 atoms): 12 s (324 k-points) and 13 s (704 k-points) on 16 vCPUs (AMD EPYC).", "r²SCAN single point (18 atoms, 324 k-points): 15 s on 16 vCPUs (AMD EPYC).", "Together these used 11 vCPU-minutes."]}}